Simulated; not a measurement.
{"formula": "InPS4", "space_group": "C2/m", "property": "one free layer's structure and bands, and the energy to peel it off the crystal", "method": {"name": "r²SCAN+rVV10, with HSE06 for the gap that is marked so", "program": "dft", "known_error": "In our tests its exfoliation energies lay within the wide scatter of measurements for three crystals and 35% under the one measurement for a fourth, the gaps of 11 monolayers were on average a fifth narrower than tunnelling spectra give on a substrate (which itself narrows them), and the ionisation energies of three dichalcogenides were within 0.15 eV of the usual values on a substrate, so that with the narrow gaps their affinities came out 0.4 to 0.6 eV too large, while wide-gap BN's ionisation energy was 1.5 eV too small. Those tests were all without HSE06."}, "notes": ["Here k is in the reciprocal vectors of the layer's cell.", "The layer's values leave out spin–orbit coupling.", "The shortest contact between the crystal's layers is S–S.", "The layer was relaxed with about 14 Å of vacuum between its images, keeping its symmetry, and wasn't tested for distortions or unstable vibrations. Its cell is converged to about 0.3% by its stress, with any steps made between relaxations in fixed cells.", "The space group and the ground state are the bulk crystal's, as are the sizes of the errors in the later notes, though their warnings about the method hold for the layer too.", "The remaining notes are on the crystal's structure and ground state.", "The gap in r²SCAN+rVV10 is typically 20 to 30% too narrow, by our tests."], "caution": "Some of these results are doubtful; see the notes after them.", "values": {"exfoliation_energy_meV_per_Å2": 15.9, "exfoliation_energy_meV_per_atom": 60, "layer_band_gap_eV": 1.94, "layer_gap_is_direct": false, "layer_least_direct_gap_eV": 2.07, "layer_valence_top_at": "a point near k = (0.2, 0.2)", "layer_conduction_bottom_at": "Γ", "layer_band_gap_hse06_eV": 2.56, "layer_ionisation_energy_eV": 6.44, "layer_electron_affinity_eV": 4.5, "layer_magnetic_order": "none", "layer_thickness_between_outermost_nuclei_Å": 3.94, "layer_strain_when_freed_percent": {"least": -0.8, "greatest": -0.3}, "layer_spacing_in_the_crystal_Å": 6.09, "shortest_contact_between_layers_Å": 3.53}, "structure": {"free_layer": {"layer_group_in_its_standard_setting": "c2/m11", "cell": {"a": 6.838, "b": 6.838, "gamma": 108.41}, "columns": ["element", "x", "y", "height_Å"], "atoms": [["In", 0.2484, 0.2484, 0.0], ["In", 0.7516, 0.7516, 0.0], ["P", 0.7956, 0.2044, -1.087], ["P", 0.2044, 0.7956, 1.087], ["S", 0.0686, 0.3576, -1.969], ["S", 0.6424, 0.9314, -1.969], ["S", 0.6077, 0.3923, -1.306], ["S", 0.1446, 0.8555, -0.87], ["S", 0.8555, 0.1446, 0.87], ["S", 0.3923, 0.6077, 1.306], ["S", 0.3576, 0.0686, 1.969], ["S", 0.9314, 0.6424, 1.969]], "relaxed_in": "r²SCAN+rVV10"}, "bulk_crystal": {"cell": {"a": 11.18, "b": 8.024, "c": 6.104, "beta": 93.38}, "sites": [["In", "4g", 0, 0.2462, 0], ["P", "4i", 0.2004, 0, 0.829], ["S", "4i", 0.1488, 0, 0.1489], ["S", "4i", 0.3855, 0, 0.7899], ["S", "8j", 0.1366, 0.2129, 0.6838]], "relaxed_in": "r²SCAN+rVV10", "starting_structure": "a calculated one from the Open Quantum Materials Database"}}, "ground_state": {"method": "r²SCAN+rVV10", "program": "dft", "energy_above_hull_meV_per_atom": 13, "magnetic_order": "none"}, "notes_on_the_results": {"notes": ["Where the edges lie is less sure than the gap, since other valleys may come close.", "In HSE06, by the DFT code, at the same positions and without spin–orbit coupling, the layer's gap is 2.56 eV, indirect by 0.15 eV. The crystal's gap in HSE06 is 2.32 eV.", "The remaining notes are on the crystal's structure and ground state.", "Another structure of this formula, a measured one (COD 2106498) in space group I-4, lies 12 meV per atom below the crystal."]}, "run_times": {"this_property": ["r²SCAN+rVV10 single point, 4 runs (12 atoms): from 10 s to 18 s (both of those: 80 k-points) on 4 vCPUs (AMD EPYC), summing to 57 s.", "r²SCAN+rVV10 single point, 6 runs (12 atoms, 80 k-points): 6 to 7 s each on 16 vCPUs (AMD EPYC), summing to 37 s.", "r²SCAN+rVV10 relaxation in a fixed cell, 4 runs (12 atoms, 16 k-points, cell with vacuum): from 11 s (5 steps) to 13 s (6 steps) on 16 vCPUs (AMD EPYC), summing to 47 s.", "r²SCAN+rVV10 single point with band energies, 2 runs (12 atoms, 16 k-points, cell with vacuum): 9 s (bands at 15 k-points) and 11 s (bands at 34 k-points) on 16 vCPUs (AMD EPYC).", "HSE06 single point with band energies (12 atoms, 16 k-points, bands at 3 k-points, cell with vacuum): 17 s on 32 vCPUs (AMD EPYC).", "HSE06 single point with band energies (12 atoms, 36 k-points, bands at 4 k-points): 15 s on 16 vCPUs (AMD EPYC).", "Together these used 45 vCPU-minutes."]}}